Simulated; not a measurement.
{"formula": "Sc4SiSe3", "space_group": "P2/c", "property": "electric field gradients and quadrupole couplings", "method": {"name": "r²SCAN", "program": "dft", "known_error": "In our tests on 74 crystals, 83 quadrupole couplings of various elements lay typically 10% from the measured ones, and within 25% four times in five, though small ones can be far off."}, "notes": ["The gradients are for atoms at rest. Vzz is the tensor's principal value of largest size. A coupling is the size of eQVzz/h, for the isotope's tabulated quadrupole moment Q (Stone, IAEA, INDC(NDS)-0833, 2021). A site's number counts its element's sites in the structure's order."], "caution": "Some of these results are doubtful; see the notes after them.", "structure": {"cell": {"a": 6.739, "b": 7.744, "c": 6.672, "beta": 109.33}, "sites": [["Sc", "4g", 0.2356, 0.1183, 0.0018], ["Sc", "4g", 0.239, 0.3598, 0.4861], ["Si", "2e", 0, 0.1218, 0.25], ["Se", "2e", 0, 0.6213, 0.25], ["Se", "2f", 0.5, 0.3799, 0.25], ["Se", "2f", 0.5, 0.8732, 0.25]], "relaxed_in": "r²SCAN", "starting_structure": "a guess, made by putting other elements into another crystal's structure, and relaxing or resizing it with learned potentials"}, "values": {"sites": {"Sc1": {"Vzz_1e21_V_per_m2": 2.1, "asymmetry": 0.3, "Vzz_axis": "towards a neighbouring Se", "isotope": "45Sc", "quadrupole_coupling_size_MHz": 11.1, "highest_NQR_line_MHz": 2.37}, "Sc2": {"Vzz_1e21_V_per_m2": -1.98, "asymmetry": 0.18, "Vzz_axis": "along its bonds to Se and Si", "isotope": "45Sc", "quadrupole_coupling_size_MHz": 10.5, "highest_NQR_line_MHz": 2.25}, "Si": {"Vzz_1e21_V_per_m2": 0.46, "asymmetry": 0.14}, "Se1": {"Vzz_1e21_V_per_m2": 0.66, "asymmetry": 0.24}, "Se2": {"Vzz_1e21_V_per_m2": -2.46, "asymmetry": 0.04}, "Se3": {"Vzz_1e21_V_per_m2": 2.42, "asymmetry": 0.14}}}, "ground_state": {"method": "r²SCAN", "program": "dft", "energy_above_hull_meV_per_atom": 0, "magnetic_order": "none"}, "notes_on_the_results": {"notes": ["At Si, Se1, Se2 and Se3, a coarser mesh of k-points may change the gradient by up to a quarter, or by 0.04 × 10²¹ V/m² where it is small.", "The remaining notes are on the crystal's structure and ground state.", "Learned potentials relaxed some other structures of this formula and put them higher, and DFT didn't calculate them, so one may still be lower."]}, "run_times": {"this_property": ["r²SCAN single point with electric field gradients, 2 runs (16 atoms): 21 s (300 k-points) and 37 s (576 k-points) on 16 vCPUs (AMD EPYC)."]}}